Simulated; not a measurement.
{"formula": "Sc2ZnGa8", "space_group": "P4/mmm", "property": "plasma frequency and Fermi velocity", "method": {"name": "r²SCAN", "program": "The DFT code and BoltzTraP2 26.3.1", "known_error": "In our tests on 28 metals, its plasma frequencies missed the measured ones by 13% in the median and were mostly too high, most of all in the magnets Fe and FeSn, at 1.7 and 2.6 times the measured."}, "notes": ["BoltzTraP2 interpolated the bands from 1734 irreducible k-points. The sums over the Fermi surface are at 300 K, without spin–orbit coupling. The plasma frequency is Drude's, unscreened. All electrons are taken to have one mean free path λ, which isn't calculated. Correlations that make electrons heavier are left out."], "values": {"plasma_frequency_eV": 5.81, "rms_fermi_velocity_1e5_m_per_s": 8.08, "resistivity_times_mean_free_path_1e-16_ohm_m2": 12.7, "lowest_plasma_frequency_eV": 5.63, "highest_plasma_frequency_eV": 5.9, "resistivity_times_mean_free_path_along_best_axis_1e-16_ohm_m2": 12.4, "resistivity_times_mean_free_path_along_worst_axis_1e-16_ohm_m2": 12.8}, "structure": {"cell": {"a": 4.145, "c": 11.094}, "sites": [["Sc", "2g", 0, 0, 0.3203], ["Zn", "1a", 0, 0, 0], ["Ga", "2e", 0, 0.5, 0.5], ["Ga", "2h", 0.5, 0.5, 0.314], ["Ga", "4i", 0, 0.5, 0.1358]], "relaxed_in": "r²SCAN", "starting_structure": "a calculated one from the Alexandria database"}, "ground_state": {"method": "r²SCAN", "program": "dft", "energy_above_hull_meV_per_atom": 65, "magnetic_order": "none"}, "notes_on_the_results": {"notes": ["The plasma frequency is 5.90 eV in the ab plane and 5.63 along c, with a root mean square of 5.81. On their own k-mesh, these sums have 0.34 states per eV and atom at the Fermi level.", "The resistivity times λ is 12.8 × 10⁻¹⁶ Ω m² in the ab plane and 12.4 along c, with a harmonic mean of 12.7."]}, "run_times": {"this_property": ["r²SCAN single point with band energies (11 atoms, 256 k-points, bands at 50 k-points): 16 s on 4 vCPUs (AMD EPYC).", "r²SCAN single point with band energies, 8 runs (11 atoms, 256 k-points): from 8 s (bands at 115 k-points) to 56 s (bands at 1,734 k-points) on 16 vCPUs (AMD EPYC), summing to 2.9 min.", "BoltzTraP2, band interpolation and Boltzmann transport, 5 runs (11 atoms): from 12 s (5 bands, 50 irreducible k-points) to 46 s (6 bands, 1,734 irreducible k-points) on 4 vCPUs (Intel Xeon), summing to 1.8 min.", "Together these used 54 vCPU-minutes."]}}